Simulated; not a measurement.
{"formula": "TlI", "space_group": "Pm-3m", "property": "electronic permittivity and Born charges", "method": {"name": "HSE06 perturbation theory, with the ions held, on the structure from r²SCAN+rVV10", "program": "dft", "known_error": "In our tests of HSE06 on 19 crystals without moments, the electronic permittivity was typically 2% from the measured one, and at worst 35% too low."}, "notes": ["The indices and the reflectance, at normal incidence, hold well below the gap and above the vibrations, and the polarisability is by Clausius and Mossotti's relation.", "The structure's stability wasn't tested in HSE06.", "The values leave out spin–orbit coupling.", "The remaining notes are on the crystal's structure and ground state.", "A real form can lie above another if it is made at high pressure or temperature. DFT can also misrank two forms, as r²SCAN puts rutile above anatase, and hcp Co above bcc.", "Without spin–orbit coupling, the gap in r²SCAN+rVV10 of a halide of Tl or Pb is typically about 10% too narrow.", "With spin–orbit coupling a gap in r²SCAN+rVV10 is usually too narrow, so it needn't be nearer the real one than the gap without."], "structure": {"cell": {"a": 4.186}, "sites": [["Tl", "1a", 0, 0, 0], ["I", "1b", 0.5, 0.5, 0.5]], "relaxed_in": "r²SCAN+rVV10", "starting_structure": "a calculated one from the Materials Project"}, "values": {"electronic_permittivity": 6.32, "refractive_index": 2.51, "principal_refractive_indices": [2.514, 2.514, 2.514], "birefringence": 0.0, "reflectance_below_the_gap": 0.186, "electronic_polarisability_Å3_per_formula_unit": 11.2, "electronic_permittivity_tensor": [[6.32, 0, 0], [0, 6.32, 0], [0, 0, 6.32]], "born_charges_e": [{"site": "Tl", "mean": 2.19}, {"site": "I", "mean": -2.19}]}, "measured": ["Measured on TlI (Cmcm): electronic permittivity 7.7 (square of refractive index, labelled sodium D line).", "Measured: refractive index 2.78 (CsCl type, at 589 nm, approximate).", "Measured: refractive index 2.78 (cubic, at 589 nm).", "Measured: refractive index 2.72 (CsCl type, at 650 nm, approximate)."], "ground_state": {"method": "r²SCAN+rVV10", "program": "dft", "energy_above_hull_meV_per_atom": 9, "magnetic_order": "none"}, "notes_on_the_results": {"notes": ["The remaining notes are on the crystal's structure and ground state.", "The crystal lies 9 meV per atom above another structure of this formula, a measured one (COD 9008981) in space group Cmcm."]}, "run_times": {"this_property": ["HSE06 single point (2 atoms, 54 k-points): 6 s on 16 vCPUs (Intel Xeon).", "HSE06 DFPT permittivity and Born charges with their ground state (2 atoms, 54 k-points, 96-point k-mesh for the field's response in a reduced basis, 768-point k-mesh for the sum of the electric susceptibility, 3×3×3 k-mesh for the exact exchange in that response): 48 s on 16 vCPUs (AMD EPYC).", "Together these used 14 vCPU-minutes."]}}